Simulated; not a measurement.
{"formula": "AgHg2AlS4", "space_group": "I-42m", "property": "point defect", "of": {"defect": "N on S's site"}, "method": {"name": "r²SCAN supercell at one k-point, searched from several starting structures in PBEsol, corrected for its size, and set against HSE06's band edges", "program": "VASP 6.6.1, with our DFT code for the band edges and the permittivity, and pydefect 0.10.1 for the correction", "known_error": "Twenty-four acceptors' levels were 0.26 eV from measured ones on average, and mostly too deep, and localised holes were up to 0.8 eV too deep; formation energies were 0.5 eV off for Schottky and Frenkel pairs, nearly all in halides, and a like calculation of neutral oxygen vacancies was 0.8 eV off."}, "notes": ["Charges from +3 to −1 were calculated, in a supercell of 48 atoms whose images lie 10.8 Å apart. There, at one mean-value k-point, away from Γ, VASP relaxed 17 defect structures with PBEsol, and then, with r²SCAN, the best at each charge that the defect held. A relaxation stops, often at its first step in the second functional, once it is predicted to gain under 4 meV more in the first or 8 meV in the second, and that gain is counted. One that runs out of steps may have up to 50 meV left. The size correction (after Kumagai and Oba) uses a static permittivity of 12.3 to 17.8 by axis.", "N₂ is taken as no richer than at 1000 K and 1 bar, and all else is at 0 K.", "The remaining notes are on the crystal's structure and ground state.", "r²SCAN puts Cu's and Ag's filled d levels too high, so such a compound's gap is typically 0.6 to 1.1 eV too narrow, and can close."], "caution": "Some of these results are doubtful; see the notes after them.", "structure": {"cell": {"a": 5.837, "c": 11.056}, "sites": [["Ag", "2a", 0, 0, 0], ["Hg", "4d", 0, 0.5, 0.25], ["Al", "2b", 0, 0, 0.5], ["S", "8i", 0.2283, 0.2283, 0.3865]], "relaxed_in": "r²SCAN", "starting_structure": "a calculated one, made by putting other elements into a structure from the Materials Project or the Crystallography Open Database and relaxing it with the learned potential PET-OMat"}, "values": {"host_band_gap_eV": 1.57, "stable_charges": null, "transition_levels": [{"charges": "+1/0", "above_valence_band_eV": null, "below_conduction_band_eV": null}, {"charges": "0/-1", "above_valence_band_eV": null, "below_conduction_band_eV": null}], "formation_energy_with_fermi_level_at_valence_band_top_eV": {"+1": null, "0": 3.68, "-1": 4.22}, "formation_energy_with_fermi_level_in_mid_gap_eV": 3.44, "growth_for_these_energies": {"favours_the_defect": "most", "chemical_potentials_from_elements_at_0_K_eV": {"N": -1.03, "S": -0.48}, "in_equilibrium_with": ["the phases into which the crystal would decompose, in its place", "elemental Hg", "N₂ gas at 1000 K and 1 bar", "solid HgS from the Materials Project"]}, "unpaired_electrons": {"+1": null, "0": 1, "-1": 0}}, "ground_state": {"method": "r²SCAN", "program": "our DFT code", "energy_above_hull_meV_per_atom": 22, "magnetic_order": "none"}, "notes_on_the_results": {"notes": ["Aligned by the mean electrostatic potential, HSE06's valence-band top lies 0.49 eV below r²SCAN's, and its conduction-band bottom 0.21 eV above r²SCAN's, whose gap is 0.87 eV with the supercell's settings. These values leave out spin–orbit coupling, which narrows the ground state's gap by 0.03 eV. Unless it is said below, a deep level stays put while those edges move, so its depth changes by that edge's shift.", "At the level (0/−1) the hole is localised on and around one Ag (one with 1 N and 3 S neighbours). Its energy is taken from the orbital that it empties, in the distorted cell with that orbital filled, since r²SCAN would spread it out, and moves with the valence-band top from r²SCAN to HSE06. In our tests holes that spread this far over their neighbours came out 0.2 to 0.3 eV too deep in a cell of the usual size.", "At a charge of −1, it has 1 Al at 1.82 Å, 2 Hg at 2.18 Å and 1 Ag at 2.28 Å, where S had 1 Al at 2.26 Å, 2 Hg at 2.56 Å and 1 Ag at 2.57 Å. At a charge of +1, it has 1 S at 1.77 Å, 1 Al at 1.84 Å, 1 Hg at 2.19 Å and 1 Ag at 2.40 Å, where S had 1 Al at 2.26 Å, 2 Hg at 2.56 Å and 1 Ag at 2.57 Å (of which 1 Hg is now 4.28 Å away), and lies 1.1 Å off the site, and one S atom has moved 0.9 Å towards the defect's site. At a charge of 0 the defect has the localised hole. 37% of its orbital is on one Ag, with 19% on one N nearby. The Ag's bond to N, of 2.28 Å, shortens by 0.06 Å, and its 3 bonds to S, of 2.63 to 2.70 Å, change by between −0.10 and +0.02 Å.", "These energies put the crystal 22 meV per atom above its competing phases of other formulas, which is within the functional's error, so it is taken as level with them, which narrows the chemical potentials' range or fixes them.", "The following capture's numbers are only for information, and aren't settled, since the carrier is loosely trapped, and in GaN such a one's emission came out 0.8 eV too low. At a charge of 0 the defect can capture an electron from the conduction-band bottom, which frees 1.03 eV. The atoms then move, by 2.9 amu^½ Å in mass-weighted distance, and give 0.24 eV to phonons, so the emission peaks at 0.79 eV. Of that relaxation, 0.14 eV is the correction for the cell's size, mostly for the ions' polarisation beyond it. The motion and its forces are only those within the cell. By the forces that set off that motion, the phonons' mean energy is 37 meV, and so the Huang–Rhys factor is 6.4. That makes the band 0.22 eV wide at half its height in the cold, and 0.28 eV at 300 K. The two states' parabolas cross 0.66 eV up, which is the classical barrier to capture without light. Any error in HSE06's gap passes into these energies.", "These further numbers aren't settled. A state at a charge of +2 isn't counted, since this method can't put a further, loosely held hole on the same footing as the trapped first one. With the Fermi level at (+1/0), the uncounted state at a charge of +2 lies 0.24 eV below the two that cross there. That leaves the list of stable charges and the level (+1/0) unsettled.", "The charge 0 came out stable by no more than this method's error, so it may not be stable at all. Only the nearest neighbours are listed, so longer bonds may be left out.", "With two or more holes, this defect may have a lower structure than the search found, since the atoms around it can then bond or move in more ways than were tried. So the values that this is likeliest to change aren't given, and the others are for the structures that were found."]}, "run_times": {"this_property": ["Our DFT code, HSE06 single point with band energies (8 atoms, 75 k-points, bands at 2 k-points): 39 s on 16 vCPUs (AMD EPYC).", "Our DFT code, r²SCAN single point with band energies (8 atoms, 5×5×5 k-mesh, bands at 4 k-points): 10 s on 4 vCPUs (AMD EPYC).", "Our DFT code, r²SCAN DFPT Γ-point phonons, permittivity and Born charges with their ground state (8 atoms, 147 k-points, 8×8×8 k-mesh for the density and further k-points of its own for the field's response): 38 s on 16 vCPUs (AMD EPYC).", "Our DFT code, r²SCAN DFPT Γ-point phonons with their ground state (8 atoms, 432 k-points): 45 s on 16 vCPUs (AMD EPYC).", "pydefect, finite-size charge corrections, 22 runs: 2 to 5 s each on 4 vCPUs, summing to 60 s.", "Its runs, timed or not, include those on the perfect crystal, and any on an element, but not those behind its hull of competing phases."]}}